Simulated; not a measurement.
{"formula": "VMnRu2", "space_group": "Fm-3m", "property": "plasma frequency and Fermi velocity", "method": {"name": "r²SCAN", "program": "The DFT code and BoltzTraP2 26.3.1", "known_error": "In our tests on 28 metals, its plasma frequencies missed the measured ones by 13% in the median and were mostly too high, most of all in the magnets Fe and FeSn, at 1.7 and 2.6 times the measured."}, "notes": ["BoltzTraP2 interpolated the bands from 816 irreducible k-points. The sums over the Fermi surface are at 300 K, without spin–orbit coupling. The plasma frequency is Drude's, unscreened. All electrons are taken to have one mean free path λ, which isn't calculated. Correlations that make electrons heavier are left out.", "These are the figures of the magnetic order that is given, and can change much with that order.", "The remaining notes are on the crystal's structure and ground state.", "r²SCAN can give a metal moments that are too large, or that the real one lacks, and can choose the wrong order."], "structure": {"cell": {"a": 5.989}, "sites": [["V", "4a", 0, 0, 0], ["Mn", "4b", 0.5, 0.5, 0.5], ["Ru", "8c", 0.25, 0.25, 0.25]], "relaxed_in": "r²SCAN", "starting_structure": "a calculated one from the Open Quantum Materials Database"}, "values": {"plasma_frequency_eV": 4.44, "rms_fermi_velocity_1e5_m_per_s": 3.94, "resistivity_times_mean_free_path_1e-16_ohm_m2": 11.5, "spin_polarisation_of_current_percent": 73}, "ground_state": {"method": "r²SCAN", "program": "dft", "energy_above_hull_meV_per_atom": 0, "magnetic_order": "ferromagnetic"}, "notes_on_the_results": {"notes": ["The mean plasma frequency is 4.13 eV for the majority spin and 1.62 eV for the minority spin, which add in squares. In these sums the two spins have 0.60 and 0.05 states per eV and atom, with root-mean-square velocities of 3.81 and 5.39 × 10⁵ m/s. With one relaxation time, the current's spin polarisation is 73%, in favour of the majority spin."]}, "run_times": {"this_property": ["r²SCAN single point with band energies, 6 runs (4 atoms, 16×16×16 k-mesh, spin-polarised): from 13 s (bands at 56 k-points) to 22 s (bands at 328 k-points) on 4 vCPUs (AMD EPYC), summing to 1.8 min.", "r²SCAN single point with band energies (4 atoms, 16×16×16 k-mesh, bands at 816 k-points, spin-polarised): 11 s on 16 vCPUs (AMD EPYC).", "BoltzTraP2, band interpolation and Boltzmann transport, 4 runs (4 atoms, 6 bands): from 16 s (56 irreducible k-points) to 27 s (816 irreducible k-points) on 4 vCPUs (AMD EPYC), summing to 85 s.", "Together these used 16 vCPU-minutes."]}}